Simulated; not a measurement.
{"formula": "BaGeO3", "space_group": "Pm-3m", "property": "optical response and colour of a metal", "method": {"name": "r²SCAN", "program": "dft", "known_error": "In our tests on 21 metals, its reflectance near 633 nm missed the measured one by 4 percentage points in the median, but by 19 to 28 in copper, TiN and AuAl₂, and in an earlier test by 38 in VN."}, "notes": ["The spectrum is that of independent particles, without local fields or spin–orbit coupling. The free electrons' damping isn't calculated, but taken as 0.1 eV. The transitions between bands are smeared by 0.1 eV, and their lifetimes, which would smooth peaks and dips, are left out.", "A reflectance is a flat surface's at normal incidence, and the colour is that of its mirror reflection in daylight. They and ε are means over polarisations. The film is free-standing and has that mean ε, and the sunlight is AM1.5G. The sphere is far smaller than the wavelength, and a value for a range is a mean over photon energy."], "caution": "Some of these results are doubtful; see the notes after them.", "values": {"unscreened_plasma_energy_of_free_electrons_eV": null, "lowest_plasmon_eV": null, "interband_onset_eV": null, "reflectance_percent": {"450 nm": 13, "550 nm": 14, "633 nm": 14, "650 nm": 14}, "permittivity_at_633_nm": {"ε1": 4.5, "ε2": 1.2}, "interband_ε2": {"0.5 eV": 2.4, "0.75 eV": 2.1, "1 eV": 1.8, "1.25 eV": 1.5, "1.5 eV": 1.4, "2 eV": 1.1, "3 eV": 0.91, "5 eV": 0.9}, "colour_CIELAB": {"L*": 44, "a*": 0, "b*": 0, "C*": 0}, "sunlight_absorbed_by_an_opaque_piece_percent": 85, "daylight_through_a_10_nm_film_percent": 86, "absorption_of_a_small_sphere_in_water_um2_per_um3": {"400 to 700 nm": 4.1, "700 to 1350 nm": 3.0}, "mean_interband_ε2_from_800_to_2500_nm": 1.8}, "structure": {"cell": {"a": 3.917}, "sites": [["Ba", "1a", 0, 0, 0], ["Ge", "1b", 0.5, 0.5, 0.5], ["O", "3c", 0, 0.5, 0.5]], "relaxed_in": "r²SCAN", "starting_structure": "a guess, made by putting other elements into a known structure and scaling its cell"}, "ground_state": {"method": "r²SCAN", "program": "dft", "energy_above_hull_meV_per_atom": 196, "magnetic_order": "none"}, "notes_on_the_results": {"notes": ["In this method it is a semimetal, whose few free carriers depend on how the Fermi level is smeared. Their plasma energy comes out about 0.3 eV, which is too rough to count as a value, and the plasmon gets none either.", "Up to 8 eV, the mean ε₂ of the transitions between bands has local peaks of 2.4 at 0.5 eV and 2.9 at 6.6 eV. It is already over 1 at 0.3 eV, the lowest energy that is looked at, so no onset is given. But it falls under 1 higher up. Counting only energies below 5 eV, it stays there longest from 2.49 eV, and that stretch ends at 5.32 eV.", "The absorption of a small sphere of it in water has no strong, clear peak between 0.5 and 5 eV. The sphere's plasmon needs ε₁ near −3.5 and a small ε₂.", "The remaining notes are on the crystal's structure and ground state.", "The crystal's relaxation began in space group Pnma with 20 atoms in the primitive cell, and ended within 0.03 Å of the higher symmetry of space group Pm-3m.", "The crystal lies 196 meV per atom above another structure of this formula, one from OQMD in space group C2/c.", "Another structure of this formula, one from the Materials Project in space group P2_12_12_1, lies 181 meV per atom below the crystal.", "The ground state's bands, in r²SCAN, touch or overlap only slightly, and that functional can close a real gap."]}, "run_times": {"this_property": ["r²SCAN single point with independent-particle optics (5 atoms, 11×11×11 k-mesh, 26 empty bands): 2.8 min on 4 vCPUs (AMD EPYC)."]}}